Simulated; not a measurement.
{"formula": "MnAsO4", "space_group": "Cmmm", "property": "magnetic ground state among collinear orders", "method": {"name": "r²SCAN+U (U = 1.7 eV on Mn)", "program": "dft", "known_error": "On oxides and halides with a U in our tests, it told rightly whether a magnet has a net moment or is an antiferromagnet in 158 of 184, missed measured ordered moments by 0.3 μB on average, and gave an order to 10 of 11 that really have none. Its competing phases and elements may have used any of our builds. Put on one zero, their energies agreed within 0.13 meV per atom in nine of ten, but about one magnetic run in fifty ended in another state."}, "notes": ["The moments are spins alone, and a site's is that within a sphere whose radius is about 0.4 of its atom's shortest bond.", "In our tests on oxides, the gap in r²SCAN with a U missed measured ones by 0.5 eV on average, and was about as often too wide as too narrow."], "caution": "Some of these results are doubtful; see the notes after them.", "structure": {"cell": {"a": 6.214, "b": 6.95, "c": 2.809}, "sites": [["Mn", "2a", 0, 0, 0], ["As", "2c", 0.5, 0, 0.5], ["O", "4h", 0.204, 0, 0.5], ["O", "4i", 0, 0.327, 0]], "relaxed_in": "r²SCAN+U (U = 1.7 eV on Mn)", "starting_structure": "a calculated one from the Open Quantum Materials Database"}, "values": {"magnetic_order": "antiferromagnetic", "kind_of_order_is_decided_in_this_method": true, "net_moment_μB_per_formula_unit": 0.0, "site_moments_μB": {"Mn": [3.27, -3.27]}, "list_of_orders": [{"order": "the ground state's order (spins opposed in all of the Mn–Mn pairs at 2.82 Å and half at 4.66 Å)", "energy_meV_per_magnetic_atom": -60}, {"order": "spins opposed in all of the Mn–Mn pairs at 2.82 Å and all at 4.66 Å", "energy_meV_per_magnetic_atom": -55}, {"order": "spins opposed in all of the Mn–Mn pairs at 2.82 Å and none at 4.66 Å", "energy_meV_per_magnetic_atom": -51}, {"order": "spins opposed in half of the Mn–Mn pairs at 2.82 Å and all at 4.66 Å", "energy_meV_per_magnetic_atom": -33}, {"order": "parallel spins", "energy_meV_per_magnetic_atom": 0}]}, "ground_state": {"method": "r²SCAN+U", "program": "dft", "energy_above_hull_meV_per_atom": 23}, "notes_on_the_results": {"notes": ["By their coarse meshes of k-points, the list's energies can be several meV off.", "The crystal lies 23 meV per atom above another structure of this formula, a measured one (COD 4344916) in space group P2_1/c.", "Spins are opposed in all of the Mn–Mn pairs at 2.81 Å. The spins form alternating (111) layers, 2.4 Å apart.", "This is the lowest state found from eight collinear starts. The list's distances and energies, per Mn, are from rougher runs with fewer k-points, on the structure relaxed from parallel spins. With the two compared states relaxed and with the full k-points, this state lies 61 meV per Mn below parallel spins. The list leaves out further states, from −27 up.", "The electrons with a U may settle in several states, and this is the lowest that a search found in this cell."]}}